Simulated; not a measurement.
{"material": "amorphous Si₉₀B₁₀ oxynitride with 68% N", "nominal_atomic_percent": {"B": 4.07, "N": 40.3, "O": 18.97, "Si": 36.66}, "how_its_cells_were_made": "The learned potential PET-MAD-S 1.6 cooled 6 melts of about 99 atoms (starting temperature 3700 to 4100 K) at 100 to 110 K/ps, with its pressure corrected to DFT's, to 45% of their starting temperature, and then to 300 K in a few ps. VASP, in r²SCAN+rVV10 without spin, then relaxed each glass's atoms and volume at 0 K. Springs kept the hot anions from pairing. So fast a quench leaves more disorder than a real glass has, and the composition may really crystallise or unmix.", "cell": "Number 6 of 6. One cell's values scatter about the glass's.", "atoms_in_the_cell": {"B": 4, "N": 40, "O": 18, "Si": 36}, "structure": {"method": "A learned potential's quench, last relaxed in r²SCAN+rVV10 by our DFT code.", "cubic_cell_side_angstrom": 10.171, "positions_angstrom": {"B": [[8.92, 6.47, 0.76], [2.43, 9.31, 2.68], [4.87, 6.5, 8.79], [6.06, 8.56, 4.66]], "N": [[7.28, 3.21, 4.61], [7.71, 5.71, 3.58], [8.67, 3.28, 2.06], [4.95, 8.12, 3.83], [9.89, 6.84, 4.86], [0.06, 1.31, 6.95], [6.2, 9.08, 1.31], [5.27, 5.69, 7.79], [4.57, 9.99, 8.98], [7.7, 5.33, 6.2], [9.01, 7.32, 7.48], [3.51, 6.77, 9.35], [6.41, 9.96, 4.32], [8.05, 2.78, 7.43], [9.67, 1.36, 4.05], [9.69, 6.61, 1.97], [10.12, 4.51, 6.8], [3.06, 4.66, 6.38], [1.43, 3.34, 8.27], [2.16, 8.93, 7.95], [5.15, 5.36, 4.67], [2.03, 2.25, 2.84], [6.75, 7.71, 5.57], [8.41, 7.69, 0.06], [4.58, 6.57, 1.84], [4.97, 1.58, 0.89], [0.68, 9.37, 5.69], [4.17, 3.16, 8.65], [1.38, 8.36, 2.85], [3.43, 9.29, 1.51], [0.84, 7.6, 9.93], [2.65, 7.31, 5.1], [7.09, 0.97, 9.47], [2.45, 1.45, 10.16], [2.89, 9.99, 3.89], [9.25, 2.82, 9.48], [4.03, 4.36, 0.94], [4.58, 1.95, 4.65], [7.68, 0.78, 2.06], [4.32, 9.56, 6.1]], "O": [[6.1, 0.94, 6.88], [3.05, 4.94, 3.57], [5.43, 3.69, 2.86], [6.92, 8.89, 8.23], [2.07, 6.1, 1.37], [1.48, 6.3, 7.71], [6.52, 3.49, 9.88], [2.82, 1.15, 7.47], [5.82, 7.06, 9.67], [0.94, 3.67, 0.92], [8.32, 9.77, 6.07], [0.12, 1.19, 1.41], [9.82, 9.52, 8.53], [10.01, 3.96, 4.11], [8.25, 8.41, 3.21], [5.63, 3.52, 6.37], [1.91, 2.24, 5.2], [8.89, 5.28, 0.15]], "Si": [[2.08, 7.4, 8.74], [3.42, 5.66, 5.01], [1.47, 2.15, 1.24], [9.29, 5.94, 6.39], [5.39, 0.64, 5.43], [7.86, 8.38, 6.76], [2.98, 1.55, 4.11], [4.44, 4.97, 2.61], [9.51, 3.81, 0.63], [3.79, 0.41, 0.36], [0.79, 9.92, 7.38], [6.69, 6.05, 5.03], [8.39, 4.07, 3.57], [6.85, 8.15, 9.98], [4.92, 3.21, 0.06], [3.52, 9.86, 7.61], [4.72, 8.22, 2.09], [3.62, 8.69, 4.8], [9.59, 8.0, 9.02], [3.49, 5.94, 0.64], [8.91, 6.9, 3.44], [7.64, 2.59, 9.06], [1.57, 4.71, 7.28], [1.0, 7.28, 1.49], [9.08, 1.62, 2.42], [5.55, 3.43, 4.48], [9.88, 2.89, 7.77], [6.11, 0.23, 8.32], [9.65, 0.47, 5.54], [1.04, 7.97, 4.72], [6.47, 0.79, 0.88], [7.22, 9.58, 2.88], [7.32, 3.68, 6.28], [0.78, 2.62, 4.08], [4.5, 4.31, 7.37], [2.68, 2.31, 8.64]]}}, "density": {"method": "The volume that VASP's r²SCAN+rVV10 gave after the learned potential's quench.", "known_error": "It was 4% from the measured density (root mean square) in 45 oxide glasses and dense films.", "g_per_cm3": 3.0}, "thermal_conductivity": {"method": "Calculated by the harmonic theory of Allen and Feldman, in r²SCAN+rVV10 without spin, by our plane-wave PAW DFT code. That relaxed the cell's atoms again at its volume, to 0.003 eV/Å, and found its force constants by perturbation theory, at 500 eV and Γ. They were interpolated to 4×4×4 wavevectors, with the long-ranged forces of the Born charges. A mode's diffusivity sums its couplings to the others by the heat flux, and we gave that sum's delta function a Gaussian's standard deviation of 1.9 meV, which is four spacings of the lower half of the modes. The modes have Bose–Einstein statistics, and the structure is frozen at every temperature. Anharmonicity, the long free paths of sound waves, any electrons' heat and a film's interfaces are left out.", "known_error": "It usually reads low, and it failed its check on films. For about 55 bulk oxide glasses at room temperature, it gave a median 0.8 of the measured value, and 0.65 to 1.1 for eight in ten. About a quarter of those were measured as diffusivities, which we multiplied by our own heat capacities. For 19 oxide and nitride films the median was 0.8 too, but that range was 0.5 to 1.6, and it predicted the changes between one laboratory's films no better than assuming none. In–Zn and In–Ga–Zn oxides read 0.45 to 0.75, and no oxide of Hf or Zr could be checked. Other temperatures are nearly unchecked, and the cold values can be much lower still, as Si₃N₄'s was at 100 K.", "cautions": ["Some of these results are doubtful; see the notes after them."], "at_300_k_w_per_m_k": 1.27, "along_x_y_and_z_at_300_k_w_per_m_k": [1.35, 1.19, 1.27], "by_temperature_w_per_m_k": {"100 K": 0.47, "150 K": 0.751, "200 K": 0.971, "250 K": 1.14, "300 K": 1.27, "400 K": 1.44, "500 K": 1.55, "600 K": 1.62}, "notes_on_the_results": {"cautions": ["In this cell, halving or doubling the Gaussian changes the value at 100 K by 15%."]}}, "dielectric_response": {"method": "Perturbation theory in r²SCAN+rVV10 by our DFT code, on a shifted 2×2×2 mesh, with the ions' part from the harmonic modes at Γ. One soft mode can dominate that part in a cell.", "known_error": "These weren't themselves checked against measurements. In 356 oxide cells both constants were a median 2% above those of a method in VASP, whose static constant erred by about 25% against measured oxides. That one was 1.6 to 1.8 times too high for five of nine films with much La or Zr, and only 0.4 to 0.6 of the four highest measured constants, those of Nb₂O₅, SrTa₂O₆, LaLuO₃ and a bismuth borate.", "electronic_dielectric_constant": 3.7, "static_dielectric_constant": 8.11, "mean_born_charges_e": {"B": 2.13, "N": -2.34, "O": -1.95, "Si": 3.34}}, "run_times": ["r²SCAN+rVV10 relaxation, perturbation theory with a field and Allen–Feldman sums in our DFT code (98 atoms): 373 s on 16 vCPUs (AMD EPYC)."]}